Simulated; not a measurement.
{"formula": "Rb2Mg2SeS2", "space_group": "C2/m", "property": "orbital make-up of the electronic states", "method": {"name": "r²SCAN+rVV10, with Löwdin's projections of the states", "program": "our DFT code", "known_error": "In our tests on 61 crystals, our DFT code and VASP agreed within 0.05 eV on a centre and 1 point on a share nine times in ten, but another choice of orbitals often changes a share by 10 to 60% of itself, and typically moves a centre by 0.1 eV, or by 0.3 for an early metal's d and 0.7 for a metal's p."}, "notes": ["Our DFT code projects the states on free atoms' orbitals, made orthogonal by Löwdin's method, and our own script averages over energy, so counts and shares are approximate.", "A shell's centre is the mean energy of the middle 80% of its filled states, over all its element's atoms, and its marks are the means around their 10% and 90% points. Its count includes its share of the bonds, so a formally empty shell has one too.", "Energies are from the valence-band top, and states are counted down to −17 eV. A shell may have gaps between its marks, so its centre is a mean and needn't be a level. Weight in a distant band can pull a mark far out, and the centre too.", "The shares of the highest filled and the lowest empty state are means over any states that are degenerate with them. Those within 0.3 eV can differ, since a flatter band nearby can outweigh that state.", "These states are calculated without spin–orbit coupling, which would split Rb 4p and Se 4p.", "The remaining notes are on the crystal's structure and ground state.", "The gap in r²SCAN+rVV10 is typically 20 to 30% too narrow, by our tests."], "caution": "Some of these results are doubtful; see the notes after them.", "values": {"filled_shells": {"Rb 4p": {"electrons_per_atom": 6.0, "centre_eV": -11.11, "lower_mark_eV": -11.5, "upper_mark_eV": -10.8}, "Se 4p": {"electrons_per_atom": 5.5, "centre_eV": -1.4, "lower_mark_eV": -3.2, "upper_mark_eV": -0.4}, "S 3p": {"electrons_per_atom": 5.4, "centre_eV": -2.44, "lower_mark_eV": -3.8, "upper_mark_eV": -1.5}}, "shares_within_0.3_eV_of_the_valence_band_top_percent": {"Se 4p": 95, "S 3p": 2, "the rest": 3}, "shares_within_0.3_eV_of_the_conduction_band_bottom_percent": {"S 3p": 3, "Se 4p": 1, "the rest": 96}, "shares_of_the_highest_filled_state_percent": {"Se 4p": 96, "S 3p": 2, "the rest": 2}, "shares_of_the_lowest_empty_state_percent": {"the rest": 100}}, "structure": {"cell": {"a": 14.156, "b": 4.115, "c": 8.416, "beta": 125.59}, "sites": [["Rb", "4i", 0.438, 0, 0.6415], ["Mg", "4i", 0.1969, 0, 0.0729], ["Se", "2a", 0, 0, 0], ["S", "4i", 0.1863, 0, 0.765]], "relaxed_in": "r²SCAN+rVV10", "starting_structure": "a calculated one from the Alexandria database"}, "ground_state": {"method": "r²SCAN+rVV10", "program": "our DFT code", "energy_above_hull_meV_per_atom": 44, "magnetic_order": "none"}, "notes_on_the_results": {"notes": ["The highest energy at which Rb 4p holds most of the states is −10.51 eV, and the next band begins 6.30 eV above that.", "The rest of the states lies in shells that aren't named, such as most elements' outer s, or in no orbital, as between the atoms. At the conduction-band bottom it is so large that the named shells are a poor description. Most metals' empty p shells aren't projected on, so their neighbours' counts and shares take in part of that weight."]}, "run_times": {"this_property": ["Our DFT code, r²SCAN+rVV10 single point with density of states (7 atoms, 7×7×7 k-mesh, 15×15×15 k-mesh for the density of states): 26 s on 16 vCPUs (AMD EPYC)."]}}